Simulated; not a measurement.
{"formula": "Sb4Se3S3", "space_group": "P2_1/m", "property": "a calculation that gave no result", "of": {"calculation": "a search for hops corrected by DFT", "settings": {"ion": "S", "by": "vacancy", "directions": 1}}, "method": {"name": "a search for hops corrected by DFT, for the crystal as relaxed in r²SCAN+rVV10", "program": "UPET 0.3.1, and the DFT code"}, "notes": ["The remaining notes are on the crystal's structure and ground state.", "Without spin–orbit coupling, a narrow gap in r²SCAN+rVV10 of a compound of Sb, Te, Hg or Tl can be too wide as well as too narrow."], "structure": {"cell": {"a": 11.366, "b": 3.913, "c": 11.876, "beta": 91}, "sites": [["Sb", "2e", 0.0246, 0.25, 0.3555], ["Sb", "2e", 0.4655, 0.25, 0.858], ["Sb", "2e", 0.6762, 0.25, 0.5312], ["Sb", "2e", 0.8296, 0.25, 0.0269], ["Se", "2e", 0.443, 0.25, 0.3698], ["Se", "2e", 0.697, 0.25, 0.2094], ["Se", "2e", 0.817, 0.25, 0.7128], ["S", "2e", 0.0586, 0.25, 0.8836], ["S", "2e", 0.1237, 0.25, 0.5415], ["S", "2e", 0.3784, 0.25, 0.0462]], "relaxed_in": "r²SCAN+rVV10", "starting_structure": "an ordered model of a disordered alloy, made by putting other elements into a structure from the Materials Project or the Crystallography Open Database and relaxing it with the learned potential PET-OMat"}, "ground_state": {"method": "r²SCAN+rVV10", "program": "dft", "energy_above_hull_meV_per_atom": 1, "magnetic_order": "none"}, "notes_on_the_results": {"notes": ["No barrier is given for S by vacancies, since DFT didn't settle the saddle in 10 steps from the learned potential's structure. The search ran in the learned potential PET-OMat, in a supercell of 60 atoms that repeats every 11.4 Å, with the crystal's lattice held. The vacancy is made by removing S²⁻, against a uniform background charge. As the potential relaxes it in this supercell, without DFT, the vacancy is lowest at S1. It is 0.10 eV higher at S3 and 0.13 eV higher at S2. In r²SCAN+rVV10, S1 is the lowest, and S2 is 0.69 eV higher and S3 is 0.76 eV higher. As DFT relaxed S3, an atom moved 0.8 Å, so its energy may be another form's. Energies are counted from the vacancy's lowest form, and the potential's values, in the same supercell, are in brackets. Those come from structures that the potential relaxed and DFT didn't. The vacancy's hop calculated in r²SCAN+rVV10 is one from S1 to S1, of 3.91 Å along b, with its saddle at 1.16 eV (0.70). DFT's steps broke off before they had settled the saddle at 1.16 eV, so that energy is only the last step's, and is no result. The potential's own energies, on structures that it relaxed and DFT didn't, give 0.70 eV in this supercell. Taken as they stand, DFT's give a path along b at 1.16 eV. That figure comes from a run that broke down, so it is no result. Within one search, any second potential only recalculates the energies, with no atom moved, and its figures aren't given here."]}, "run_times": {"this_calculation": ["The learned potential PET-MAD, relaxations and nudged elastic bands for a vacancy's hops (59 atoms, at least 8 paths, minima and saddles relaxed again with 239 atoms): 15 min on 16 vCPUs (Intel Xeon).", "The learned potential PET-OMat, relaxations and nudged elastic bands for a vacancy's hops (59 atoms, at least 8 paths, minima and saddles relaxed again with 239 atoms): 7.9 min on 16 vCPUs (Intel Xeon).", "The learned potential PET-OMat, finite-difference Hessian to precondition DFT's steps, 4 runs (59 atoms): 25 to 26 s each on 4 vCPUs (Intel Xeon), summing to 1.7 min.", "r²SCAN+rVV10 single point, 32 runs (59 atoms, 1 k-point, charged cell): 19 to 37 s each on 4 vCPUs, summing to 15 min.", "Together these used 7.3 vCPU-hours."]}}